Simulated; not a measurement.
{"formula": "Ra2YPuO6", "space_group": "Fm-3m", "property": "electric field gradients and quadrupole couplings", "method": {"name": "r²SCAN+U (U = 1 eV on Pu)", "program": "dft", "known_error": "In our tests on 74 crystals, none a known magnet or with a U, 83 quadrupole couplings lay typically 10% from the measured ones, but small ones can be far off, and in four salts with nearly degenerate d orbitals Fe's Mössbauer splittings were mostly 1.6 to 3 times too large."}, "notes": ["The gradients are for atoms at rest. Vzz is the tensor's principal value of largest size. A coupling is the size of eQVzz/h, for the isotope's tabulated quadrupole moment Q (Stone, IAEA, INDC(NDS)-0833, 2021).", "Spin–orbit coupling is left out, which can move the gradients at and beside Pu. In our tests it moved some heavy elements' by next to nothing, and Bi's in Bi₂Se₃ by over half.", "We haven't compared a gradient at Ra with measurement, so the known error doesn't cover it.", "The gradients are those of the magnetic state, whose order, uneven filling of the orbitals or slight distortion can give a site a gradient or an asymmetry that the structure's symmetry forbids. Where it makes a site's atoms differ, the largest is given. An NQR line leaves out the hyperfine field of that order, which would split it.", "The remaining notes are on the crystal's structure and ground state.", "Nearly all the compounds of Ra from which the hull is built are copies of like elements' compounds, so a missing competing phase is likelier than usual.", "r²SCAN+U can choose the wrong magnetic order, or give one to a crystal that really has none."], "caution": "The crystal's structure or ground state is in some doubt; see the notes after the results.", "values": {"sites": {"Ra": {"Vzz_1e21_V_per_m2": 0.005, "asymmetry": 0.0}, "Y": {"Vzz_1e21_V_per_m2": 0.0}, "Pu": {"Vzz_1e21_V_per_m2": null}, "O": {"Vzz_1e21_V_per_m2": 1.12, "asymmetry": 0.0, "Vzz_axis": "along ⟨100⟩ (along its bonds to Pu and Y)", "isotope": "17O", "quadrupole_coupling_size_MHz": 0.696, "highest_NQR_line_MHz": 0.209}}}, "structure": {"cell": {"a": 8.776}, "sites": [["Ra", "8c", 0.25, 0.25, 0.25], ["Y", "4a", 0, 0, 0], ["Pu", "4b", 0.5, 0.5, 0.5], ["O", "24e", 0.2561, 0, 0]], "relaxed_in": "r²SCAN+U (U = 1 eV on Pu)", "starting_structure": "a guess, made by putting other elements into another crystal's structure, with its cell estimated from like compounds, by learned potentials and a fit to DFT's volumes"}, "ground_state": {"method": "r²SCAN+U", "program": "dft", "energy_above_hull_meV_per_atom": 0, "magnetic_order": "antiferromagnetic"}, "notes_on_the_results": {"notes": ["In 10²¹ V/m², Vzz comes out as −0.01 (asymmetry 0.00) at Pu. That isn't given as a value, since the f shell may be partly filled, and this calculation can't be relied on for which of its orbitals are filled.", "Among the atoms of O, Vzz lies along 3 different directions.", "By Löwdin's projections, O's p orbital along the axis of Vzz holds 1.58 electrons, and the two across it 1.66 each on average. These counts move charge from anions to cations, so they compare only between sites with like neighbours, and to about 0.03 electron. In our tests an imbalance of under 0.2 electron followed the gradient poorly.", "The remaining notes are on the crystal's structure and ground state.", "The ground state's moments on plutonium are the spins alone, without the orbital moments that spin–orbit coupling brings. The real moments on plutonium, and their order, may be quite different, or they may vanish.", "The electrons with a U may settle in several states, and this is the lowest that a search found in this cell."]}, "run_times": {"this_property": ["r²SCAN+U single point with electric field gradients (20 atoms, 108 k-points, spin-polarised): 22 s on 16 vCPUs (Intel Xeon).", "r²SCAN+U single point (20 atoms, 108 k-points, spin-polarised): 8 s on 16 vCPUs (AMD EPYC).", "Together these used 8.0 vCPU-minutes."]}}